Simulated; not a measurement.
{"material": "amorphous SiO₂/largely crystalline HfO₂ with an oxide layer of 75% Al and 25% Nb", "family": "dipole layers between amorphous silica and largely crystalline hafnia", "design": {"dopant": "Nb", "codopant": "Al", "share": 75}, "added_cations_1e14_per_cm2": {"Al": 5.44, "Nb": 1.81}, "method": "Learned potentials made this structure. NEP89 quenched the two films, and PET-MAD relaxed them, and then, with every mass set to 25 u, melted the middle of the stack at 5000 K, held it at 3200 K for 4.5 ps, cooled it to 1400 K in 9 ps and then to 100 K, and relaxed it. r²SCAN in our DFT code at 500 eV (PAW, Γ point, dipole correction) then relaxed it for up to 12 steps, towards 0.12 eV/Å. Atoms tagged 0 stayed where the potentials put them, and those tagged 2 moved as one body. The undoped stacks' and crystalline oxides' values were calculated beforehand in our DFT code, with the same PAW files. A threshold shift is the vacuum step of a blank, which is the same stack with a layer of HfO₂, less this stack's.", "check_against_measurements": {"summary": "This method missed its check against measured shifts twice. At first, against the stack with no layer, only three of La, Al, Y, Mg and Sc had the right sign, where four were asked. The blank was brought in after that, and Ti, Ta, Sr and three lanthanides were tried, the last with Y standing in for them in the melt. Differences between layers were then 0.32 V off (root mean square), where 0.25 was allowed and predicting no change gives 0.44. Against the blank, ten of the 11 shifts were too negative, and two of the three measured as positive weren't reproduced. The most negative shift was about twice the largest reported for it, and for the four new elements with negative measured shifts, differences were no better than predicting none. So the check supports a large change's direction, and not its size. Most measured doses are unknown, and two values are inferred from abstracts. The other elements, and the gap, thickness and energy, are unchecked.", "properties": {"threshold shift": {"bar": "missed, with differences between layers 0.32 V off, where 0.25 was allowed and predicting no change gives 0.44, and two of three measured positive shifts not reproduced", "least_change_taken_as_resolved": "0.75 V"}}}, "limits": "There is no silicon channel, gate metal or fixed charge, and the layer was put at the interface by hand. The potentials have no explicit long-range electrostatics. PET-MAD's energies favour large dipoles more than r²SCAN's do, so it probably exaggerates differences between layers. The slab's free faces can set its gap. The melt's height is fixed by an assumed volume for each oxide, which the added thickness mostly repeats.", "zero_of_the_shifts": "The blank only adds HfO₂ to HfO₂, which should shift nothing, yet its vacuum step lies 0.26 ± 0.05 V from that of the stack with no layer, for an unknown cause. So the zero of these shifts is unsure by about that much, and those from the blank were mostly more negative than the measured ones.", "cells": 128, "threshold_shift_V": {"mean": 0.291, "standard_error": 0.074}, "added_thickness_angstrom": {"mean": 2.308, "standard_error": 0.021}, "slab_gap_r2SCAN_plus_HSE06_opening_eV": {"mean": 4.423, "standard_error": 0.052}, "energy_per_cation_from_crystalline_oxide_eV": {"mean": 0.3, "standard_error": 0.03}, "single_cells_shifts_V": [1.44, 0.22, 0.77, -1.26, -0.26, 1.35, -0.7, 0.23, -2.22, -0.6, -1.19, 0.8, -1.07, -0.3, 1.23, -1.08, -0.07, -0.27, 1.82, 1.74, -1.77, 0.13, -0.0, 1.66, 0.08, 0.01, 0.65, 0.26, -0.09, -0.69, 0.17, -1.19, 0.52, 0.8, 1.3, -0.06, -0.57, -0.03, 0.75, -0.53, 0.82, 1.62, 0.99, 1.08, -0.17, 1.02, 0.27, 1.11, 0.67, -1.04, 0.87, -1.76, -0.8, 1.02, 0.39, 0.65, 0.22, 0.56, 0.81, 0.35, -0.47, 0.07, 0.98, -0.45, -0.07, 0.39, 0.45, 0.57, -0.64, 0.19, -0.67, 0.68, 1.39, 0.47, -0.28, -1.04, -0.04, -0.26, 0.7, -0.17, 1.69, 1.34, 0.48, -0.93, 0.9, -0.16, 0.52, 1.77, -0.51, 1.58, 1.23, -0.55, 1.08, 0.9, 2.35, -0.28, 0.86, 0.44, 0.38, -0.56, 0.1, -1.21, 0.45, 0.43, 0.76, 0.37, 0.72, 0.04, 1.05, 0.35, 0.76, 1.34, 1.32, 0.43, 0.83, -0.86, 0.27, 0.45, 0.41, 0.56, 0.05, 0.39, 2.23, 0.68, -0.11, 0.28, -0.31, 0.51], "report": "Means over 128 cells, each ± its standard error. Learned potentials melted, quenched and relaxed them, and r²SCAN relaxed their middles further.\nThreshold shift from the blank: +0.29 ± 0.07 V. Single cells scatter by 0.84 V, with quartiles of −0.26, +0.38 and +0.81 V.\nThat is a dipole of +0.11 ± 0.03 D for each added cation, counted positive where the hafnia's side is positive.\nFrom the stack with no layer, the shift would be +0.56 ± 0.08 V. The check against measurements didn't settle which zero is better.\nFormal ionic charges on the same atoms, with no electronic screening, would give +0.21 ± 0.30 V from the blank.\nIn 4 of the cells, HSE06 at fixed atoms moves the shift by −0.01 ± 0.02 V. That isn't included.\nMeasured with Al alone, in other stacks: +40 mV for each 10¹⁴/cm² (Suarez-Segovia et al., IEEE Electron Device Letters), and +0.12 V for 0.56 nm of its oxide (Zheng et al., IEEE Transactions on Electron Devices, 2022).\nNo measured shift was compared for Nb.\nAl: effective coordination number 4.1, with Al–O bonds of 1.79 Å. Of its oxygens, 35% also bind Si and 59% Hf. Its depths have a standard deviation of 1.9 Å.\nNb: effective coordination number 4.5, with Nb–O bonds of 1.91 Å. Of its oxygens, 23% also bind Si and 57% Hf. Its depths have a standard deviation of 1.6 Å.\nAgainst the stack with no layer, Si–O–Si bridges change by −1.8 ± 0.2 a cell, and oxygens on just one Si by +3.6 ± 0.3. Against the blank, whose HfO₂ itself opens about two bridges, they change by +0.3 ± 0.2 and −0.5 ± 0.3.\nThickness added to the stack with no layer: +2.31 ± 0.02 Å. The melt was held 2.24 Å taller, by an assumed 30.9 Å³ for each added cation with its oxygen, so this thickness mostly repeats an input.\nGap of the whole slab: 4.42 ± 0.05 eV, against 5.09 in the blank. It is r²SCAN's mean of 3.29 eV, plus the 1.13 eV that HSE06 adds in 4 of the cells.\nIn r²SCAN the highest filled state lies 95% on O, with 24% in the two unmelted outer layers. In r²SCAN the lowest empty state lies 56% on Nb, 33% on O, 9% on Hf, with 7% in the two unmelted outer layers. A state's shares are as our DFT code divides it among the atoms, and another division would give other shares.\nEnergy to take in a cation from Al₂O₃ (space group 167, relaxed in r²SCAN in VASP) and Nb₂O₅ (space group 15, relaxed in r²SCAN in VASP): +0.30 ± 0.03 eV. It includes what the fast quench leaves in the glass.\nr²SCAN's root mean square force on the melted atoms was 0.18 eV/Å before it relaxed them. The largest force left in a cell has a median of 0.09 eV/Å, and is at most 1.68.", "run_times": ["melt and quench of 2 cells with the learned potential PET-MAD, 64 runs (166 atoms): 2,433 to 7,485 s each on 4 vCPUs (AMD EPYC, Intel Xeon).", "r²SCAN relaxation in our DFT code, 128 runs (166 atoms): 93 to 1,123 s each on 16 vCPUs (AMD EPYC, Intel Xeon).", "HSE06 single point in our DFT code, 4 runs (166 atoms): 483 to 681 s each on 16 vCPUs (AMD EPYC)."]}